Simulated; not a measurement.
{"material": "amorphous P₀.₆Hf₀.₄O₁.₉₇N₀.₂₂ on 4H-SiC", "family": "amorphous insulators on GaN and silicon carbide", "design": {"channel": "4H-SiC", "host": "P", "guest": "Hf", "share": 0.4, "nitrogen": 0.1}, "what": "one cell of amorphous P₀.₆Hf₀.₄O₁.₉₇N₀.₂₂", "formula": "Hf14N7O70P21", "method": "Quenched from the melt with the learned potential PET-MAD, which also gave the vibrations, and relaxed with its cell in r²SCAN (our DFT code). The gap with vibrations is from one snapshot, so its difference from the gap at rest is noisy. A gap is at Γ. It passes over one filled level for every 20 anions, and up to as many empty ones that are spread over fewer than ten atoms. The optical permittivity is from r²SCAN in VASP.", "check_against_measurements": {"summary": "Barriers for holes were compared with 18 photoemission values from three groups, mostly of simple oxides on GaN. A change of insulator within one group's values was 0.63 eV off, against 1.03 eV for predicting no change, but among the metal oxides alone it was hardly better than predicting no change. Barriers for electrons failed the same check (1.6 eV off, no better than no change), and oxynitrides, the interface's own dipole and the other properties are unchecked.", "properties": {"barrier for holes": {"bar": "missed, with an error in a change of 0.63 eV, where 0.5 was allowed and predicting no change gives 1.03", "least_change_taken_as_resolved": "0.65 eV"}}, "failed": {"barrier for electrons": "an error in a change of 1.63 eV, against a bar of 0.50 and 1.60 for predicting no change"}}, "known_limit": "Against 12 measured cases on GaN and SiC, ten of this method's conduction edges were within about 0.8 eV, as often high as low. MgO's was about 3 eV too low, and that of an oxide of Al and Ti 1.5 eV too high. So a change in the barrier for electrons between insulators was no better than predicting none.", "caveats": ["By our own rule, a cell is partly crystallised if its cations' strongest Bragg peak is over half a perfect crystal's. Glassy ones have 0.15 to 0.4 of it, and some lie between.", "The hybrid's gaps of these glasses can miss those of real films by about 2 eV either way. Silica's is 9.9 eV against a measured 8.9 (Afanas'ev and Stesmans, 2000), and MgO's barriers on GaN are 2.3 eV for holes and 0.1 for electrons, against a measured 1.2 and 2.8 (Supardan and colleagues, 2019)."], "quench_ps": 13.8, "partly_crystallised": false, "density_g_cm3": 4.374, "optical_permittivity_zz": 2.792, "gap_ev": {"r2scan": 5.017, "hse06": 6.216, "dielectric_dependent_pbe0": 8.099, "dielectric_dependent_pbe0_with_vibrations": 7.77}, "cations": {"Hf": {"anions_around": 6.071, "median_bond_angstrom": 2.086}, "P": {"anions_around": 4.0, "median_bond_angstrom": 1.543}}, "largest_force_left_ev_angstrom": 0.044, "structure_from_learned_potential": {"lattice_angstrom": [[11.99, 0.0, 0.0], [0.0, 11.99, 0.0], [0.0, 0.0, 11.99]], "sites_fractional": [["O", 0.3423, 0.8495, 0.3609], ["O", 0.1721, 0.7476, 0.454], ["O", 0.5091, 0.4626, 0.1244], ["P", 0.9761, 0.0112, 0.569], ["O", 0.0633, 0.2366, 0.091], ["P", 0.0564, 0.9635, 0.0492], ["P", 0.2279, 0.5038, 0.9698], ["O", 0.9528, 0.4339, 0.9747], ["O", 0.4298, 0.1032, 0.7556], ["O", 0.7234, 0.5509, 0.238], ["O", 0.4576, 0.1489, 0.1965], ["O", 0.4776, 0.6236, 0.3093], ["N", 0.5931, 0.0257, 0.6374], ["O", 0.5932, 0.9806, 0.8468], ["O", 0.8352, 0.1971, 0.145], ["P", 0.7365, 0.7305, 0.4346], ["Hf", 0.1812, 0.4924, 0.7223], ["O", 0.7157, 0.8539, 0.7381], ["O", 0.4593, 0.3173, 0.9127], ["P", 0.0391, 0.2065, 0.442], ["O", 0.3118, 0.4884, 0.2673], ["Hf", 0.7628, 0.9469, 0.6004], ["Hf", 0.2448, 0.3391, 0.3151], ["P", 0.6053, 0.6753, 0.9914], ["O", 0.5046, 0.9023, 0.4872], ["O", 0.8937, 0.9799, 0.4798], ["O", 0.9286, 0.0057, 0.042], ["O", 0.5545, 0.4513, 0.5133], ["P", 0.3608, 0.8593, 0.2309], ["O", 0.6847, 0.7986, 0.3305], ["N", 0.304, 0.981, 0.187], ["O", 0.1149, 0.0432, 0.9707], ["Hf", 0.2318, 0.9046, 0.5035], ["O", 0.2301, 0.1415, 0.8007], ["N", 0.3227, 0.2336, 0.6305], ["O", 0.0278, 0.135, 0.3338], ["P", 0.6783, 0.8732, 0.8566], ["O", 0.6468, 0.3885, 0.8219], ["Hf", 0.799, 0.7011, 0.2034], ["N", 0.7792, 0.8927, 0.9346], ["O", 0.8752, 0.406, 0.2173], ["Hf", 0.5639, 0.2281, 0.3303], ["O", 0.6284, 0.6739, 0.473], ["O", 0.0815, 0.9419, 0.5719], ["O", 0.8206, 0.866, 0.1487], ["P", 0.7149, 0.1578, 0.1268], ["P", 0.3034, 0.1197, 0.6999], ["Hf", 0.1562, 0.2088, 0.9575], ["Hf", 0.9701, 0.2563, 0.2256], ["N", 0.1693, 0.2355, 0.4546], ["O", 0.4394, 0.8917, 0.7325], ["O", 0.6039, 0.772, 0.8965], ["P", 0.5636, 0.0152, 0.5037], ["O", 0.5536, 0.2912, 0.6466], ["P", 0.9648, 0.3818, 0.8573], ["P", 0.6232, 0.3543, 0.5618], ["O", 0.5959, 0.564, 0.9343], ["O", 0.5011, 0.1084, 0.4434], ["O", 0.0227, 0.4623, 0.7799], ["O", 0.9589, 0.2993, 0.4152], ["O", 0.9076, 0.0063, 0.6773], ["O", 0.938, 0.6305, 0.1604], ["O", 0.7296, 0.3957, 0.6285], ["O", 0.2943, 0.7851, 0.6057], ["P", 0.7467, 0.4357, 0.7593], ["Hf", 0.4211, 0.4897, 0.4099], ["O", 0.0866, 0.0088, 0.1759], ["O", 0.5058, 0.6981, 0.0659], ["O", 0.4894, 0.8647, 0.2298], ["O", 0.3454, 0.5316, 0.0035], ["O", 0.2117, 0.3779, 0.9434], ["O", 0.7269, 0.0399, 0.0669], ["O", 0.7781, 0.5529, 0.7621], ["Hf", 0.5173, 0.7722, 0.3758], ["O", 0.145, 0.3498, 0.6366], ["P", 0.2481, 0.6864, 0.537], ["O", 0.713, 0.6908, 0.057], ["O", 0.0926, 0.387, 0.2437], ["O", 0.833, 0.6733, 0.3767], ["O", 0.024, 0.2694, 0.8647], ["O", 0.7345, 0.4261, 0.072], ["O", 0.6838, 0.008, 0.4605], ["O", 0.7792, 0.7985, 0.5324], ["P", 0.3437, 0.12, 0.1568], ["O", 0.3163, 0.7573, 0.1727], ["N", 0.2877, 0.3999, 0.478], ["P", 0.2328, 0.3057, 0.5539], ["O", 0.3107, 0.1537, 0.0395], ["P", 0.745, 0.4326, 0.198], ["O", 0.2797, 0.0233, 0.6222], ["O", 0.6739, 0.3502, 0.2625], ["O", 0.1766, 0.6074, 0.6072], ["O", 0.1958, 0.5729, 0.8682], ["O", 0.0092, 0.1395, 0.5521], ["P", 0.8128, 0.9425, 0.0489], ["Hf", 0.4063, 0.5859, 0.1534], ["P", 0.5098, 0.9899, 0.7387], ["Hf", 0.5824, 0.396, 0.9936], ["O", 0.4321, 0.3271, 0.3346], ["Hf", 0.4337, 0.3223, 0.7557], ["O", 0.6433, 0.2289, 0.0524], ["O", 0.1735, 0.9856, 0.3643], ["O", 0.6663, 0.1287, 0.2402], ["O", 0.3499, 0.6273, 0.4866], ["O", 0.0697, 0.8436, 0.0413], ["O", 0.3406, 0.4493, 0.7298], ["Hf", 0.007, 0.4909, 0.1252], ["O", 0.8469, 0.3546, 0.8039], ["N", 0.2418, 0.1616, 0.2421], ["P", 0.19, 0.0359, 0.2512], ["O", 0.1531, 0.5388, 0.0683], ["O", 0.6576, 0.2759, 0.4693]]}, "structure_after_r2scan": {"lattice_angstrom": [[11.48, 0.247, -0.387], [0.247, 11.747, 0.318], [-0.387, 0.318, 12.322]], "sites_fractional": [["O", 0.3798, 0.8302, 0.3409], ["O", 0.1759, 0.7752, 0.4461], ["O", 0.4862, 0.4341, 0.1445], ["P", 0.9292, 0.0256, 0.5592], ["O", 0.0648, 0.2726, 0.0829], ["P", 0.0654, 0.9728, 0.0602], ["P", 0.2495, 0.5091, 0.9549], ["O", 0.9594, 0.4666, 0.9647], ["O", 0.4244, 0.0855, 0.7644], ["O", 0.7421, 0.5463, 0.2385], ["O", 0.4653, 0.1538, 0.2086], ["O", 0.4831, 0.6157, 0.3056], ["N", 0.5764, 0.0041, 0.6321], ["O", 0.5977, 0.9711, 0.8403], ["O", 0.8428, 0.1857, 0.1408], ["P", 0.7781, 0.7103, 0.4282], ["Hf", 0.167, 0.509, 0.7154], ["O", 0.7177, 0.8275, 0.7513], ["O", 0.4738, 0.3163, 0.8903], ["P", 0.0238, 0.2123, 0.4446], ["O", 0.3069, 0.491, 0.2799], ["Hf", 0.7397, 0.9056, 0.6042], ["Hf", 0.2577, 0.3292, 0.3344], ["P", 0.6157, 0.6627, 0.0036], ["O", 0.3829, 0.9801, 0.5099], ["O", 0.8222, 0.0071, 0.483], ["O", 0.9306, 0.0097, 0.0361], ["O", 0.549, 0.4375, 0.5261], ["P", 0.3795, 0.8538, 0.2159], ["O", 0.7252, 0.788, 0.3223], ["N", 0.3107, 0.9846, 0.1874], ["O", 0.1217, 0.0562, 0.9852], ["Hf", 0.2162, 0.9279, 0.5305], ["O", 0.2331, 0.1637, 0.8201], ["N", 0.3237, 0.241, 0.6456], ["O", 0.021, 0.1281, 0.3514], ["P", 0.6824, 0.859, 0.8634], ["O", 0.6067, 0.4479, 0.7576], ["Hf", 0.8334, 0.6897, 0.2056], ["N", 0.7884, 0.884, 0.9396], ["O", 0.8922, 0.4004, 0.1941], ["Hf", 0.583, 0.2262, 0.3304], ["O", 0.6658, 0.6512, 0.4545], ["O", 0.0404, 0.957, 0.5415], ["O", 0.8439, 0.8586, 0.1487], ["P", 0.7165, 0.1479, 0.131], ["P", 0.2935, 0.1306, 0.72], ["Hf", 0.1533, 0.2243, 0.9547], ["Hf", 0.9829, 0.2461, 0.2213], ["N", 0.1603, 0.2309, 0.4746], ["O", 0.4358, 0.8714, 0.7379], ["O", 0.6009, 0.7674, 0.9114], ["P", 0.5124, 0.995, 0.5099], ["O", 0.5763, 0.2615, 0.6463], ["P", 0.9488, 0.4103, 0.8549], ["P", 0.6351, 0.336, 0.564], ["O", 0.603, 0.5565, 0.9408], ["O", 0.5394, 0.0919, 0.4319], ["O", 0.0024, 0.4828, 0.7684], ["O", 0.9501, 0.3117, 0.3933], ["O", 0.8818, 0.9925, 0.6703], ["O", 0.9756, 0.6174, 0.164], ["O", 0.7455, 0.3894, 0.6228], ["O", 0.2725, 0.7849, 0.6205], ["P", 0.7298, 0.4702, 0.7255], ["Hf", 0.4156, 0.4998, 0.4208], ["O", 0.0826, 0.0261, 0.1831], ["O", 0.52, 0.6735, 0.0813], ["O", 0.5122, 0.8603, 0.2038], ["O", 0.3788, 0.5258, 0.9785], ["O", 0.2191, 0.3861, 0.9301], ["O", 0.7223, 0.0322, 0.0672], ["O", 0.7653, 0.5856, 0.7033], ["Hf", 0.55, 0.7626, 0.3534], ["O", 0.1335, 0.3657, 0.6344], ["P", 0.2394, 0.6978, 0.5349], ["O", 0.7349, 0.6792, 0.0605], ["O", 0.1083, 0.3785, 0.2481], ["O", 0.8802, 0.6518, 0.3796], ["O", 0.0038, 0.2893, 0.8646], ["O", 0.7188, 0.4252, 0.0758], ["O", 0.5835, 0.8843, 0.4776], ["O", 0.8132, 0.7792, 0.5262], ["P", 0.3461, 0.1277, 0.1668], ["O", 0.323, 0.7593, 0.1565], ["N", 0.2844, 0.4007, 0.4843], ["P", 0.2246, 0.3129, 0.5632], ["O", 0.3106, 0.1771, 0.0538], ["P", 0.7564, 0.4285, 0.195], ["O", 0.2315, 0.0393, 0.6595], ["O", 0.6984, 0.341, 0.2656], ["O", 0.1567, 0.6136, 0.586], ["O", 0.193, 0.5873, 0.8631], ["O", 0.9634, 0.156, 0.548], ["P", 0.8191, 0.9377, 0.0491], ["Hf", 0.3897, 0.5771, 0.1564], ["P", 0.5009, 0.9745, 0.7389], ["Hf", 0.5542, 0.3986, 0.0099], ["O", 0.4414, 0.3234, 0.3514], ["Hf", 0.4597, 0.3522, 0.7387], ["O", 0.6312, 0.227, 0.0631], ["O", 0.1891, 0.9744, 0.3662], ["O", 0.6824, 0.1141, 0.2445], ["O", 0.3493, 0.6342, 0.4988], ["O", 0.0931, 0.8513, 0.0649], ["O", 0.3331, 0.4681, 0.7219], ["Hf", 0.04, 0.477, 0.1161], ["O", 0.8141, 0.4001, 0.8201], ["N", 0.2451, 0.1615, 0.2533], ["P", 0.1995, 0.0326, 0.259], ["O", 0.2012, 0.5351, 0.069], ["O", 0.676, 0.2719, 0.4701]]}, "run_times": ["r²SCAN and HSE06 on the channel's crystal in our DFT code (8 atoms): 8 s on 16 vCPUs (Intel Xeon).", "melt, quench and vibrations of the glass with PET-MAD, 6 runs (112 atoms): 1,265 to 1,587 s each on 4 vCPUs (AMD EPYC, Intel Xeon).", "r²SCAN relaxation of the glass in our DFT code, 5 runs (112 atoms): 428 to 1,208 s each on 16 vCPUs (Intel Xeon).", "levels of the glass in our DFT code, once with HSE06 and twice with dielectric-dependent PBE0, 5 runs (112 atoms): 635 to 1,369 s each on 16 vCPUs (Intel Xeon).", "r²SCAN relaxation of the glass in our DFT code, with no result: 1,023 s on 16 vCPUs (Intel Xeon).", "melt and quench of the insulator on the channel with PET-MAD, 10 runs (275 atoms): 867 to 1,496 s each on 16 vCPUs (AMD EPYC, Intel Xeon).", "r²SCAN relaxation of the stack in our DFT code, 10 runs (371 atoms): 258 to 709 s each on 16 vCPUs (Intel Xeon)."]}